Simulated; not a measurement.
{"formula": "Na2ZnSiO4", "space_group": "Pc", "property": "band gap", "method": {"name": "HSE06, without phonons or spin–orbit coupling, but for the values that name the coupling", "program": "dft"}, "notes": ["Coordinates of k are in the reciprocal axes of the conventional cell."], "values": {"band_gap_eV": 5.11, "gap_type": "indirect", "valence_top_at": "zone-boundary point k = (0, 0.5, 0)", "conduction_bottom_at": "Γ", "least_direct_gap_eV": 5.3, "least_direct_gap_at": "Γ", "band_gap_with_spin_orbit_eV": 5.11}, "structure": {"cell": {"a": 5.234, "b": 5.447, "c": 8.751, "beta": 126.93}, "sites": [["Na", "2a", 0, 0.1836, 0], ["Na", "2a", 0.2597, 0.3223, 0.7552], ["Zn", "2a", 0.496, 0.188, 0.5058], ["Si", "2a", 0.7392, 0.3128, 0.2532], ["O", "2a", 0.0711, 0.2092, 0.4471], ["O", "2a", 0.4563, 0.2896, 0.28], ["O", "2a", 0.6291, 0.1584, 0.0613], ["O", "2a", 0.7904, 0.3976, 0.7258]], "relaxed_in": "r²SCAN", "starting_structure": "a measured one from the Crystallography Open Database"}, "ground_state": {"method": "r²SCAN", "program": "dft", "energy_above_hull_meV_per_atom": 0, "band_gap_eV": 3.88, "magnetic_order": "none"}, "notes_on_the_results": {"notes": ["Spin–orbit coupling doesn't change the gap in r²SCAN on this structure, and so is taken not to change HSE06's."], "on_the_method": {"known_error": "In our tests on crystals other than halides to which it gave 4 to 6 eV, HSE06 missed 14 measured band gaps by 0.4 eV on average, nearly always too narrow, and 28 edges of absorption by as much, either way."}}, "run_times": {"this_property": ["HSE06 single point with band energies (16 atoms, 36 k-points, bands at 7 k-points): 20 s on 16 vCPUs (AMD EPYC).", "r²SCAN+SOC single point with band energies (16 atoms, 54 k-points, with a search for the band edges over many further k-points): 43 s on 16 vCPUs (AMD EPYC).", "Together these used 17 vCPU-minutes.", "Of these, the runs added for a study of the band edges with spin–orbit coupling (methods run: r²SCAN+SOC) used 11 vCPU-minutes.", "A calculation may also rest on runs that weren't added for it."]}}